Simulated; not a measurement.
{"formula": "Ba2SnBi2", "space_group": "Cmc2_1", "property": "orbital make-up of the electronic states", "method": {"name": "r²SCAN+rVV10, with Löwdin's projections of the states", "program": "our DFT code", "known_error": "In our tests on 61 crystals, our DFT code and VASP agreed within 0.05 eV on a centre and 1 point on a share nine times in ten, but another choice of orbitals often changes a share by 10 to 60% of itself, and typically moves a centre by 0.1 eV, or by 0.3 for an early metal's d and 0.7 for a metal's p."}, "notes": ["Our DFT code projects the states on free atoms' orbitals, made orthogonal by Löwdin's method, and our own script averages over energy, so counts and shares are approximate.", "A shell's centre is the mean energy of the middle 80% of its filled states, over all its element's atoms, and its marks are the means around their 10% and 90% points. Its count includes its share of the bonds, so a formally empty shell has one too.", "Energies are from the valence-band top, and states are counted down to −17 eV. A shell may have gaps between its marks, so its centre is a mean and needn't be a level. Weight in a distant band can pull a mark far out, and the centre too.", "The shares of the highest filled and the lowest empty state are means over any states that are degenerate with them. Those within 0.3 eV can differ, since a flatter band nearby can outweigh that state.", "The rest of the states lies in shells that aren't named, such as most elements' outer s, or in no orbital, as between the atoms. Most metals' empty p shells aren't projected on, so their neighbours' counts and shares take in part of that weight.", "The empty d shell of Ba is projected on for the shares, and not for the counts.", "The d shell of Ba is wide enough to take in part of the neighbours' states, so its weight in the filled states can be too high.", "These states are calculated without spin–orbit coupling, which would split Ba 5p, Bi 6p and Sn 5p, and could mix or swap the make-up of the band edges.", "The remaining notes are on the crystal's structure and ground state.", "Without spin–orbit coupling, the gap in r²SCAN+rVV10 of a compound of Pb, Bi or Po can be far wider than the real one, as it is in PbTe and Bi₂Te₃.", "With spin–orbit coupling a gap in r²SCAN+rVV10 is usually too narrow, so it needn't be nearer the real one than the gap without."], "structure": {"cell": {"a": 4.702, "b": 22.546, "c": 7.479}, "sites": [["Ba", "4a", 0, 0.0337, 0], ["Ba", "4a", 0, 0.1952, 0.3296], ["Sn", "4a", 0, 0.3927, 0.2105], ["Bi", "4a", 0, 0.1858, 0.8106], ["Bi", "4a", 0, 0.4205, 0.8276]], "relaxed_in": "r²SCAN+rVV10", "starting_structure": "a calculated one from the Alexandria database"}, "values": {"filled_shells": {"Ba 5p": {"electrons_per_atom": 6.0, "centre_eV": -14.13, "lower_mark_eV": -14.4, "upper_mark_eV": -13.8}, "Sn 5s": {"electrons_per_atom": 1.7, "centre_eV": -7.09, "lower_mark_eV": -10.1, "upper_mark_eV": -3.4}, "Sn 5p": {"electrons_per_atom": 2.7, "centre_eV": null, "lower_mark_eV": null, "upper_mark_eV": -1.1}, "Bi 6s": {"electrons_per_atom": 1.8, "centre_eV": -10.67, "lower_mark_eV": -11.5, "upper_mark_eV": -8.4}, "Bi 6p": {"electrons_per_atom": 4.3, "centre_eV": -1.89, "lower_mark_eV": -4.3, "upper_mark_eV": -0.8}}, "shares_within_0.3_eV_of_the_valence_band_top_percent": {"Bi 6p": 63, "Ba 5d": 18, "Sn 5s": 8, "Sn 5p": 5, "Bi 6s": 1, "the rest": 4}, "shares_within_0.3_eV_of_the_conduction_band_bottom_percent": {"Ba 5d": 31, "Sn 5p": 27, "Bi 6p": 21, "Sn 5s": 7, "Bi 6s": 5, "the rest": 8}, "shares_of_the_highest_filled_state_percent": {"Bi 6p": 74, "Ba 5d": 10, "Sn 5s": 9, "Sn 5p": 2, "Bi 6s": 1, "the rest": 3}, "shares_of_the_lowest_empty_state_percent": {"Ba 5d": 35, "Sn 5p": 28, "Bi 6p": 18, "Sn 5s": 7, "Bi 6s": 4, "the rest": 9}}, "ground_state": {"method": "r²SCAN+rVV10", "program": "our DFT code", "energy_above_hull_meV_per_atom": 36, "magnetic_order": "none"}, "notes_on_the_results": {"notes": ["Part of Sn 5p lies far down, among the s bands, which pull its lower mark down to −7.6 eV, and can pull its centre too, which comes out at −2.61 eV, so neither is given as a value.", "The highest energy at which Ba 5p holds most of the states is −13.92 eV, and the next band begins 2.40 eV above that.", "The remaining notes are on the crystal's structure and ground state.", "Spin–orbit coupling takes the ground state's density of states at the Fermi level from 0.00 to 0.03 per eV per atom."]}, "run_times": {"this_property": ["Our DFT code, r²SCAN+rVV10 single point with density of states, 2 runs (10 atoms, 196 k-points, 1,152-point k-mesh for the density of states): 3.1 min each on 16 vCPUs (Intel Xeon).", "Of these, the runs added for the analysis of the shells (methods run: r²SCAN+rVV10) used 50 vCPU-minutes.", "Of these, the runs added for the analysis of the band edges (methods run: r²SCAN+rVV10) used 50 vCPU-minutes.", "A calculation may also rest on runs that weren't added for it."]}}